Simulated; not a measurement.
{"formula": "Sc2TiAlN", "space_group": "P4/mmm", "property": "Bader charges", "method": {"name": "r²SCAN, with Bader's analysis of the density", "program": "our DFT code", "known_error": "In our tests on over 100 crystals, our DFT code's and VASP's mean charges of an element differed by 0.01 e in the median, and by about 0.3 e at most, in perchlorates, where our DFT code's match a calculation with all the electrons."}, "notes": ["A Bader charge is not an oxidation state: in a salt it's usually smaller, and in an alloy it also counts how the atoms share the space.", "Our own script averages the atoms' charges, and gives any maximum of the density on a bond between two like atoms of a non-metal or metalloid to those atoms.", "Electrons between the atoms, as in an electride, count as an atom's unless the density has a maximum there."], "caution": "The crystal's structure or ground state is in some doubt; see the notes after the results.", "values": {"mean_charges_e": {"Sc": 1.45, "Ti": 1.05, "Al": -1.89, "N": -2.05}, "mean_basin_volumes_Å3": {"Sc": 11.4, "Ti": 13.4, "Al": 30.5, "N": 13.4}}, "structure": {"cell": {"a": 4.408, "c": 4.123}, "sites": [["Sc", "2e", 0, 0.5, 0.5], ["Ti", "1a", 0, 0, 0], ["Al", "1c", 0.5, 0.5, 0], ["N", "1b", 0, 0, 0.5]], "relaxed_in": "r²SCAN", "starting_structure": "a calculated one from the Alexandria database"}, "ground_state": {"method": "r²SCAN", "program": "our DFT code", "energy_above_hull_meV_per_atom": 52, "magnetic_order": "antiferromagnetic"}, "notes_on_the_results": {"notes": ["The remaining notes are on the crystal's structure and ground state.", "Only some starts reach its moments, and DFT often gives such a metal moments that the real one lacks, so this one's may not be real."]}, "run_times": {"this_property": ["Our DFT code, r²SCAN single point with Bader charges (10 atoms, 512 k-points, spin-polarised): 39 s on 4 vCPUs (AMD EPYC)."]}}